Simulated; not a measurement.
{"formula": "La3Ni", "space_group": "Pnma", "property": "Bader charges", "method": {"name": "r²SCAN, with Bader's analysis of the density", "program": "our DFT code", "known_error": "In our tests on over 100 crystals, our DFT code's and VASP's mean charges of an element differed by 0.01 e in the median, and by about 0.3 e at most, in perchlorates, where our DFT code's match a calculation with all the electrons."}, "notes": ["Sites are numbered by element in the order of the structure's list, and are given only where an element's atoms differ by 0.05 e or more.", "A Bader charge is not an oxidation state: in a salt it's usually smaller, and in an alloy it also counts how the atoms share the space.", "Our own script averages the atoms' charges, and gives any maximum of the density on a bond between two like atoms of a non-metal or metalloid to those atoms.", "Electrons between the atoms, as in an electride, count as an atom's unless the density has a maximum there.", "The remaining notes are on the crystal's structure and ground state.", "A crystal with this formula and space group has been made, but this one began from another, predicted structure, and needn't have the same arrangement of atoms."], "caution": "The crystal's structure or ground state is in some doubt; see the notes after the results.", "structure": {"cell": {"a": 9.531, "b": 7.541, "c": 6.583}, "sites": [["La", "4c", 0.0197, 0.25, 0.0509], ["La", "8d", 0.1729, 0.0252, 0.5931], ["Ni", "4c", 0.4092, 0.25, 0.8279]], "relaxed_in": "r²SCAN", "starting_structure": "a calculated one from the Open Quantum Materials Database"}, "values": {"mean_charges_e": {"La": 0.56, "Ni": -1.67}, "charges_of_unlike_sites_e": {"La1": 0.49, "La2": 0.59}, "mean_basin_volumes_Å3": {"La": 30.5, "Ni": 26.8}}, "ground_state": {"method": "r²SCAN", "program": "our DFT code", "energy_above_hull_meV_per_atom": 18, "magnetic_order": "none"}, "notes_on_the_results": {"notes": ["The remaining notes are on the crystal's structure and ground state.", "The crystal's relaxation moved far from the starting structure.", "Started from a learned potential's guess instead, DFT relaxes the crystal into another form, with space group Pnma and 30.53 Å³ per atom, which is 18 meV per atom lower.", "The crystal lies 18 meV per atom above another structure of this formula, one from the Materials Project in space group Pnma too but with its atoms arranged differently."]}, "run_times": {"this_property": ["Our DFT code, r²SCAN single point with Bader charges (16 atoms, 200 k-points): 26 s on 16 vCPUs (AMD EPYC)."]}}